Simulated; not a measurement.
{"formula": "Cs2CoVSe4", "space_group": "Fddd", "property": "relaxed structure and formation energy", "method": {"name": "r²SCAN+rVV10", "program": "dft"}, "notes": ["A learned potential took the relaxation's first steps, and DFT finished it. No distortion of lower symmetry was looked for, except any that an order of spins or orbitals brings, so the crystal may be unstable against one.", "The hull is built from a list of measured and predicted phases of these elements, in the same method. Most of those were relaxed by a learned potential and then loosely by DFT, which in a few left the potential's cell as it was.", "In our tests the cohesive energies of 22 transition metals missed by 0.4 eV per atom on average, and a compound carries its elements' errors in proportion.", "Our list of phases has no other structure of this formula, so none was compared.", "Its gap is called direct or indirect in the zone of the magnetic cell, which is twice as large as the crystal's primitive cell and folds its bands.", "r²SCAN's large moments can open a gap in a chalcogenide or pnictide of Fe, Co or Ni that is really a metal, as FeSe is, though a real gap may also be over twice as wide.", "r²SCAN+rVV10 can choose the wrong magnetic order, or give one to a crystal that really has none."], "caution": "Some of these results are doubtful; see the notes after them.", "values": {"formation_energy_eV_per_atom": -1.092, "energy_above_hull_meV_per_atom": 0, "cohesive_energy_eV_per_atom": 3.88, "band_gap_eV": 0.63, "gap_is_direct": false, "least_direct_gap_eV": 0.78, "density_g_per_cm3": 4.55, "volume_Å3_per_atom": 31.56, "magnetic_order": "antiferromagnetic", "kind_of_order_is_decided_in_this_method": false, "net_moment_μB_per_formula_unit": 0.0, "dimensions_of_bonding": 3, "is_polar": false, "nearest_neighbours_Å": {"V–Se": 2.31, "Co–Se": 2.37, "Cs–Se": 3.61}, "neighbours": {"Cs": "8 Se at 3.61 to 3.85 Å", "Co": "4 Se at 2.37 Å and 2 V at 2.82 Å [CoSe₄ tetrahedron, angles 104 to 112°]", "V": "4 Se at 2.31 Å and 2 Co at 2.82 Å [VSe₄ tetrahedron]", "Se": "1 V at 2.31 Å, 1 Co at 2.37 Å (V–Se–Co 74°) and 4 Cs at 3.61 to 3.85 Å"}, "lowest_mixture_of_other_formulas": [{"formula": "Cs3VSe4", "space_group": "Pnma", "share_of_atoms": 0.667, "formation_energy_eV_per_atom": -1.328, "structure_is_from": "Alexandria"}, {"formula": "Co3Se4", "space_group": "Fd-3m", "share_of_atoms": 0.194, "formation_energy_eV_per_atom": -0.346, "structure_is_from": "the Materials Project"}, {"formula": "V3Se4", "space_group": "C2/m", "share_of_atoms": 0.097, "formation_energy_eV_per_atom": -1.055, "structure_is_from": "the Materials Project"}, {"formula": "Co", "share_of_atoms": 0.042}], "energy_above_that_mixture_meV_per_atom": -37}, "structure": {"origin_choice": 2, "cell": {"a": 5.646, "b": 14.284, "c": 25.046}, "sites": [["Cs", "16g", 0.125, 0.125, 0.447], ["Co", "8a", 0.125, 0.125, 0.125], ["V", "8b", 0.125, 0.125, 0.625], ["Se", "32h", 0.1174, 0.2825, 0.9276]], "relaxed_in": "r²SCAN+rVV10", "before_relaxation": {"source": "a guess, made by putting other elements into another crystal's structure, and relaxing or resizing it with learned potentials", "space_group": "Fddd", "origin_choice": 2, "cell": {"a": 5.709, "b": 14.606, "c": 25.961}, "sites": [["Cs", "16g", 0.125, 0.125, 0.449], ["Co", "8a", 0.125, 0.125, 0.125], ["V", "8b", 0.125, 0.125, 0.625], ["Se", "32h", 0.1169, 0.2832, 0.925]]}}, "notes_on_the_results": {"notes": ["Through its 4 Se, Co shares edges with 2 V. Through its 4 Se, V shares edges with 2 Co. That count leaves out Cs.", "The formation energy is relative to bcc Cs, ferromagnetic fcc Co (lower in r²SCAN+rVV10 than its usual form), bcc V and trigonal Se.", "The relaxed crystal is itself among the listed phases, one built by analogy with a form of Cs₂CoVS₄.", "The magnetic order is undecided, since the lowest states are too close to rank with confidence.", "In its magnetic order, a distortion strains the crystal by up to 1.3% and shifts atoms by up to 0.08 Å, which is averaged out in the structure that is given. Before that averaging, Co has 4 Se (2 at 2.35 and 2 at 2.38 Å)."], "on_the_method": {"known_error": "On compounds with a large volume per atom in our tests, it missed measured formation enthalpies by 0.06 eV per atom and volumes by 1.7% on average. Its competing phases and elements may have used any of our builds. Put on one zero, their energies agreed within 0.13 meV per atom in nine of ten, but about one magnetic run in fifty ended in another state."}}, "run_times": {"relaxation_and_ground_state": ["The learned potential PET-OMat, first guess at the structure, which DFT may not use (16 atoms): 13 s on 4 vCPUs (Intel Xeon).", "r²SCAN+rVV10 single point (16 atoms, 20 k-points, spin-polarised): 18 min on 4 vCPUs (Intel Xeon).", "r²SCAN+rVV10 single point (16 atoms, 40 k-points, spin-polarised, light settings): 34 s on 16 vCPUs (Intel Xeon).", "r²SCAN+rVV10 relaxation, 3 runs (spin-polarised): from 49 s (16 atoms, 40 k-points, 6 steps) to 2.6 min (32 atoms, 24 k-points, 12 steps) on 16 vCPUs (Intel Xeon), summing to 5.9 min.", "r²SCAN+rVV10 single point, 18 runs (spin-polarised): from 12 s (16 atoms, 40 k-points, light settings) to 2.9 min (32 atoms, 20 k-points, light settings) on 16 vCPUs (Intel Xeon), summing to 24 min.", "r²SCAN+rVV10 single point (16 atoms, 40 k-points, light settings): 20 s on 4 vCPUs (Intel Xeon).", "r²SCAN+rVV10 single point with band energies, 2 runs (32 atoms, 60 k-points, spin-polarised): 3.3 min (bands at 32 k-points) and 4.5 min (bands at 67 k-points) on 16 vCPUs (Intel Xeon).", "Together these used 11 vCPU-hours."]}}